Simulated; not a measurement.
{"material": "SrHf₀.₇₅Ti₀.₂₅O₃/KTaO₃ on SrZrO₃(001)", "family": "junctions of perovskite oxides", "design": {"substrate": "SrZrO3", "face": "001", "first": "SrHf0.75Ti0.25O3", "second": "KTaO3"}, "junction": "SrHf₀.₇₅Ti₀.₂₅O₃/KTaO₃ on SrZrO₃(001)", "structure": "perovskite", "substrate": "SrZrO₃", "face": "(001)", "method": {"program": "dft", "version": "0.2.0 for most permittivities and relaxations of superlattices", "settings": "PAW at 520 eV. Each layer is relaxed in r²SCAN as a strained bulk crystal. Its band edges are those of a dielectric-dependent hybrid, which is PBE0 with its share of exact exchange set once to the inverse of the layer's electronic permittivity in r²SCAN. r²SCAN adds the shifts from a finer k-mesh and from spin–orbit coupling. The potentials at the atoms of an r²SCAN superlattice line up the two layers, whose middles are held while the interfaces relax, and the barriers are the mean of its two interfaces'."}, "check_against_measurements": {"summary": "The barrier for holes was compared with five measured junctions (Schafranek et al., 2011; Treske et al., 2015; Baniecki et al., 2017; Kim et al., 2019; Hoffmann et al., 2026), which are too few for a verdict. Two of the five are photoemission values that their authors think 0.3 and 0.4 eV too small, and two more junctions were left out since laboratories disagree. Its mean error was 0.58 eV in a value, more than the measured values' mean size of 0.34 eV, and 0.43 eV in a change between two junctions, which beats predicting no change (0.73 eV) only through one of the five. Two barriers calculated as 1.1 eV were measured as 0.16 and 0.30 eV, and one calculated as −0.54 eV as 0.15 eV. HSE06, which hadn't been chosen beforehand, did better on the same five, with 0.37 eV in a value and 0.16 eV in a change. The barrier for electrons did worse than predicting no change, with a mean error of 1.2 eV on six junctions, whose values were derived from valence offsets and gaps, or from tunnelling fits that their authors call underestimates (Kim et al., 2017 and 2019; Cho et al., 2021). Alloys and the gaps are unchecked.", "properties": {"barrier for holes": {"bar": "missed, with too few cases, an error in a change of 0.43 eV, against a bar of 0.35 and 0.73 for predicting no change, and an error in a value of 0.58 eV, against a bar of 0.17", "least_change_taken_as_resolved": "0.75 eV"}}, "failed": {"barrier for electrons": "an error in a change of 0.83 eV, against a bar of 0.13 and 0.27 for predicting no change"}}, "warnings": "An alloy is one small ordered cell, the interfaces are undoped, and the atoms don't vibrate. Whether a layer could be grown, or would relax its strain, separate or take another structure, is untested. Each bulk layer keeps a centre of inversion, so a ferroelectric is calculated unpolarised. The superlattice's free planes can polarise. In five junctions with a titanate, barring their moves in the plane changed the r²SCAN line-up by up to 0.05 eV. Relaxed in the DFT code's r²SCAN, eleven alloys' lattice constants lay from 0.1% below to 0.8% above the interpolated ones, so an alloy's strains can be out by that much. Two B cations in equal amounts are in rock-salt order, whose gap may be far from a random alloy's. The layers share an AO plane at one interface and a BO₂ plane at the other, and the barriers are the mean of the two. Those planes leave no charge even where the cations' valences differ, so any electron gas is left out.", "definitions": "The barrier for electrons is the second layer's conduction edge less the first's, and that for holes is the first's valence edge less the second's. Of the four methods, the last is the result, and the only one that the check against measurements speaks of. The substrate only sets the lattice in the plane. Strain is positive under tension, against a lattice that in an alloy is interpolated linearly between calculated ones.", "barriers_from_the_first_layer_into_the_second_eV": {"r²SCAN": {"electrons": -0.598, "holes": -0.085}, "HSE06": {"electrons": -0.783, "holes": -0.106}, "dielectric-dependent hybrid": {"electrons": -0.846, "holes": -0.267}, "that hybrid with spin–orbit coupling": {"electrons": -0.979, "holes": -0.264}}, "calculated_alignment": "straddling (type I)", "layers": [{"material": "SrHf₀.₇₅Ti₀.₂₅O₃", "is_an_ordered_model_of_an_alloy": true, "strains_along_the_cell_vectors_in_the_plane_percent": [1.68, 1.68], "principal_strains_in_the_plane_percent": [1.68, 1.68], "strain_along_the_growth_percent": -0.86, "mean_bonds_A": {"Hf–O": 2.087, "Ti–O": 2.003}, "mean_B_O_B_angles_degrees": {"in the plane": 162.4, "across the plane": 159.2}, "electronic_permittivity_r2scan": 4.41, "share_of_exact_exchange": 0.227, "orbitals_of_the_edges_r2scan": {"valence": {"O 2p": 0.997}, "conduction": {"O 2p": 0.028, "Hf 5d": 0.196, "Ti 3d": 0.773}}, "gap_eV": {"r²SCAN": 3.092, "HSE06": 4.235, "dielectric-dependent hybrid": 4.771, "that hybrid with spin–orbit coupling": 4.769}, "structure_before_relaxing_A": {"symbols": ["O", "O", "O", "O", "O", "O", "O", "O", "O", "O", "O", "O", "Hf", "Hf", "Hf", "Ti", "Sr", "Sr", "Sr", "Sr"], "cell": [[5.812, 0.0, 0.0], [0.0, 5.812, 0.0], [0.0, 0.0, 8.002626]], "positions": [[1.3077, 1.5983, -0.200082], [4.2137, 1.3077, 0.200082], [1.5983, 4.5043, -0.200082], [4.5043, 4.2137, 0.200082], [0.290577, 0.0, 2.000657], [2.615423, 2.906, 2.000657], [1.3077, 1.5983, 4.201395], [4.2137, 1.3077, 3.801232], [1.5983, 4.5043, 4.201395], [4.5043, 4.2137, 3.801232], [-0.290577, 0.0, 6.00197], [3.196577, 2.906, 6.00197], [0.0, 0.0, 0.0], [2.906, 2.906, 0.0], [0.0, 0.0, 4.001313], [2.906, 2.906, 4.001313], [2.906, 0.0, 2.000657], [0.0, 2.906, 2.000657], [2.906, 0.0, 6.00197], [0.0, 2.906, 6.00197]]}, "structure_after_relaxing_A": {"symbols": ["O", "O", "O", "O", "O", "O", "O", "O", "O", "O", "O", "O", "Hf", "Hf", "Hf", "Ti", "Sr", "Sr", "Sr", "Sr"], "cell": [[5.812, 0.0, 0.0], [-0.0, 5.812, 0.0], [-0.001359, -0.006714, 8.013198]], "positions": [[1.262858, 1.639936, 7.735321], [4.165817, 1.263292, 0.251694], [1.644824, 4.541994, 7.761504], [4.547784, 4.16535, 0.277878], [0.38315, 0.078034, 2.010328], [2.563301, 2.939518, 2.07326], [1.427557, 1.544927, 4.259058], [4.264367, 1.42252, 3.775037], [1.546274, 4.382765, 4.238162], [4.383084, 4.260359, 3.754141], [5.427491, -0.084749, 6.00287], [3.247341, 2.865768, 5.939938], [-0.0, 0.0, -0.0], [2.906, 2.906, -0.0], [-0.000679, -0.003357, 4.006599], [2.905321, 2.902643, 4.006599], [2.919606, -0.104673, 2.05609], [-0.01719, 2.809498, 2.059642], [2.891035, 0.097959, 5.957108], [0.015832, 2.995788, 5.953557]]}}, {"material": "KTaO₃", "is_an_ordered_model_of_an_alloy": false, "strains_along_the_cell_vectors_in_the_plane_percent": [2.99, 2.99], "principal_strains_in_the_plane_percent": [2.99, 2.99], "strain_along_the_growth_percent": -0.98, "mean_bonds_A": {"Ta–O": 2.028}, "mean_B_O_B_angles_degrees": {"in the plane": 180.0, "across the plane": 180.0}, "electronic_permittivity_r2scan": 5.01, "share_of_exact_exchange": 0.2, "orbitals_of_the_edges_r2scan": {"valence": {"O 2p": 1.0}, "conduction": {"Ta 5d": 1.0}}, "gap_eV": {"r²SCAN": 2.409, "HSE06": 3.346, "dielectric-dependent hybrid": 3.658, "that hybrid with spin–orbit coupling": 3.526}, "structure_before_relaxing_A": {"symbols": ["O", "O", "O", "O", "O", "O", "O", "O", "O", "O", "O", "O", "Ta", "Ta", "Ta", "Ta", "K", "K", "K", "K"], "cell": [[5.812, 0.0, 0.0], [0.0, 5.812, 0.0], [0.0, 0.0, 7.839955]], "positions": [[1.3077, 1.5983, -0.196009], [4.2137, 1.3077, 0.196009], [1.5983, 4.5043, -0.196009], [4.5043, 4.2137, 0.196009], [0.290585, 0.0, 1.959989], [2.615415, 2.906, 1.959989], [1.3077, 1.5983, 4.115986], [4.2137, 1.3077, 3.723969], [1.5983, 4.5043, 4.115986], [4.5043, 4.2137, 3.723969], [-0.290585, 0.0, 5.879966], [3.196585, 2.906, 5.879966], [0.0, 0.0, 0.0], [2.906, 2.906, 0.0], [0.0, 0.0, 3.919977], [2.906, 2.906, 3.919977], [2.906, 0.0, 1.959989], [0.0, 2.906, 1.959989], [2.906, 0.0, 5.879966], [0.0, 2.906, 5.879966]]}, "structure_after_relaxing_A": {"symbols": ["O", "O", "O", "O", "O", "O", "O", "O", "O", "O", "O", "O", "Ta", "Ta", "Ta", "Ta", "K", "K", "K", "K"], "cell": [[5.812, 0.0, 0.0], [0.0, 5.812, 0.0], [0.0, 0.0, 7.901485]], "positions": [[1.453119, 1.452881, 7.901651], [4.359119, 1.453119, -0.000166], [1.452881, 4.358881, 7.901651], [4.358881, 4.359119, -0.000166], [-0.00012, 7.9e-05, 1.975371], [2.90612, 2.906079, 1.975371], [1.453119, 1.452881, 3.950577], [4.359119, 1.453119, 3.950908], [1.452881, 4.358881, 3.950577], [4.358881, 4.359119, 3.950908], [5.81212, -7.9e-05, 5.926114], [2.90588, 2.905921, 5.926114], [-0.0, -0.0, -0.0], [2.906, 2.906, -0.0], [0.0, -0.0, 3.950743], [2.906, 2.906, 3.950743], [2.906164, 0.000229, 1.975371], [-0.000164, 2.906229, 1.975371], [2.905836, -0.000229, 5.926114], [0.000164, 2.905771, 5.926114]]}}], "superlattice": {"thicknesses_A": {"KTaO₃": 21.7, "SrHf₀.₇₅Ti₀.₂₅O₃": 26.0}, "atoms_held": [1, 3, 6, 8, 11, 14, 17, 20, 23, 26, 29, 31, 34, 36, 39, 42, 45, 48, 51, 53, 56, 59, 63, 66, 70, 73, 76, 79, 82, 85, 89, 92, 95, 98, 102, 105, 108, 111, 115, 118], "structure_before_relaxing_A": {"symbols": ["O", "O", "O", "O", "O", "O", "O", "O", "O", "O", "O", "O", "O", "O", "O", "O", "O", "O", "O", "O", "O", "O", "O", "O", "O", "O", "O", "O", "O", "O", "O", "O", "O", "Ta", "Ta", "Ta", "Ta", "Ta", "Ta", "Ta", "Ta", "Ta", "Ta", "Ta", "K", "K", "K", "K", "K", "K", "K", "K", "K", "K", "K", "O", "O", "O", "O", "O", "O", "O", "O", "O", "O", "O", "O", "O", "O", "O", "O", "O", "O", "O", "O", "O", "O", "O", "O", "O", "O", "O", "O", "O", "O", "O", "O", "O", "O", "O", "O", "O", "O", "O", "Hf", "Hf", "Hf", "Hf", "Hf", "Hf", "Hf", "Hf", "Hf", "Hf", "Ti", "Ti", "Ti", "Sr", "Sr", "Sr", "Sr", "Sr", "Sr", "Sr", "Sr", "Sr", "Sr", "Sr", "Sr", "Sr"], "cell": [[5.812, 0.0, 0.0], [0.0, 5.812, 0.0], [-0.004417, -0.02182, 47.771977]], "positions": [[1.453119, 1.452881, 0.000166], [1.453119, 1.452881, 7.901651], [1.453119, 1.452881, 15.803136], [4.359119, 1.453119, 7.901319], [4.359119, 1.453119, 15.802804], [1.452881, 4.358881, 0.000166], [1.452881, 4.358881, 7.901651], [1.452881, 4.358881, 15.803136], [4.358881, 4.359119, 7.901319], [4.358881, 4.359119, 15.802804], [-0.00012, 7.9e-05, 1.975371], [-0.00012, 7.9e-05, 9.876856], [-0.00012, 7.9e-05, 17.778341], [2.90612, 2.906079, 1.975371], [2.90612, 2.906079, 9.876856], [2.90612, 2.906079, 17.778341], [1.453119, 1.452881, 3.950577], [1.453119, 1.452881, 11.852062], [1.453119, 1.452881, 19.753547], [4.359119, 1.453119, 3.950908], [4.359119, 1.453119, 11.852393], [4.359119, 1.453119, 19.753878], [1.452881, 4.358881, 3.950577], [1.452881, 4.358881, 11.852062], [1.452881, 4.358881, 19.753547], [4.358881, 4.359119, 3.950908], [4.358881, 4.359119, 11.852393], [4.358881, 4.359119, 19.753878], [0.00012, -7.9e-05, 5.926114], [0.00012, -7.9e-05, 13.827599], [2.90588, 2.905921, 5.926114], [2.90588, 2.905921, 13.827599], [2.90588, 2.905921, 21.729084], [0.0, 0.0, -0.0], [0.0, 0.0, 7.901485], [0.0, 0.0, 15.80297], [2.906, 2.906, 7.901485], [2.906, 2.906, 15.80297], [0.0, 0.0, 3.950743], [0.0, 0.0, 11.852228], [0.0, 0.0, 19.753713], [2.906, 2.906, 3.950743], [2.906, 2.906, 11.852228], [2.906, 2.906, 19.753713], [2.906164, 0.000229, 1.975371], [2.906164, 0.000229, 9.876856], [2.906164, 0.000229, 17.778341], [-0.000164, 2.906229, 1.975371], [-0.000164, 2.906229, 9.876856], [-0.000164, 2.906229, 17.778341], [2.905836, -0.000229, 5.926114], [2.905836, -0.000229, 13.827599], [0.000164, 2.905771, 5.926114], [0.000164, 2.905771, 13.827599], [0.000164, 2.905771, 21.729084], [1.263877, 1.644972, 23.454506], [1.262518, 1.638258, 31.467704], [1.261159, 1.631544, 39.480902], [4.165477, 1.261614, 23.984077], [4.164118, 1.2549, 31.997275], [4.162759, 1.248186, 40.010473], [4.165817, 1.263292, 0.251694], [1.645843, 4.54703, 23.480689], [1.644484, 4.540316, 31.493887], [1.643125, 4.533602, 39.507085], [4.547444, 4.163672, 24.010261], [4.546085, 4.156958, 32.023459], [4.544726, 4.150244, 40.036657], [4.547784, 4.16535, 0.277878], [0.38281, 0.076356, 25.742711], [0.381451, 0.069642, 33.755909], [0.380092, 0.062928, 41.769107], [2.562961, 2.93784, 25.805643], [2.561602, 2.931126, 33.818841], [2.560243, 2.924412, 41.832039], [1.427217, 1.543249, 27.991441], [1.425858, 1.536535, 36.004639], [1.424499, 1.529821, 44.017837], [4.264027, 1.420842, 27.50742], [4.262668, 1.414128, 35.520618], [4.261309, 1.407414, 43.533816], [1.545934, 4.381087, 27.970545], [1.544575, 4.374373, 35.983743], [1.543216, 4.367659, 43.996941], [4.382744, 4.258681, 27.486524], [4.381385, 4.251967, 35.499722], [4.380026, 4.245253, 43.51292], [5.42851, 5.732287, 21.722055], [5.427151, 5.725573, 29.735253], [5.425792, 5.718859, 37.748451], [5.424433, 5.712145, 45.761649], [3.247001, 2.86409, 29.672321], [3.245642, 2.857376, 37.685519], [3.244283, 2.850662, 45.698717], [-0.00034, -0.001678, 23.732383], [-0.001699, -0.008392, 31.745581], [-0.003058, -0.015106, 39.758779], [2.90566, 2.904322, 23.732383], [2.904301, 2.897608, 31.745581], [2.902942, 2.890894, 39.758779], [2.906, 2.906, -0.0], [-0.001019, -0.005035, 27.738982], [-0.002378, -0.011749, 35.75218], [-0.003737, -0.018463, 43.765378], [2.904981, 2.900965, 27.738982], [2.903622, 2.894251, 35.75218], [2.902263, 2.887537, 43.765378], [2.919266, 5.705649, 25.788473], [2.917907, 5.698935, 33.801671], [2.916548, 5.692221, 41.814869], [5.79447, 2.80782, 25.792025], [5.793111, 2.801106, 33.805223], [5.791752, 2.794392, 41.818421], [2.892054, 0.102995, 21.676293], [2.890695, 0.096281, 29.689491], [2.889336, 0.089567, 37.702689], [2.887977, 0.082853, 45.715887], [0.015492, 2.99411, 29.68594], [0.014133, 2.987396, 37.699138], [0.012774, 2.980682, 45.712336]]}, "structure_after_relaxing_A": {"symbols": ["O", "O", "O", "O", "O", "O", "O", "O", "O", "O", "O", "O", "O", "O", "O", "O", "O", "O", "O", "O", "O", "O", "O", "O", "O", "O", "O", "O", "O", "O", "O", "O", "O", "Ta", "Ta", "Ta", "Ta", "Ta", "Ta", "Ta", "Ta", "Ta", "Ta", "Ta", "K", "K", "K", "K", "K", "K", "K", "K", "K", "K", "K", "O", "O", "O", "O", "O", "O", "O", "O", "O", "O", "O", "O", "O", "O", "O", "O", "O", "O", "O", "O", "O", "O", "O", "O", "O", "O", "O", "O", "O", "O", "O", "O", "O", "O", "O", "O", "O", "O", "O", "Hf", "Hf", "Hf", "Hf", "Hf", "Hf", "Hf", "Hf", "Hf", "Hf", "Ti", "Ti", "Ti", "Sr", "Sr", "Sr", "Sr", "Sr", "Sr", "Sr", "Sr", "Sr", "Sr", "Sr", "Sr", "Sr"], "cell": [[5.812, 0.0, 0.0], [0.0, 5.812, 0.0], [-0.004417, -0.02182, 47.771977]], "positions": [[1.425853, 1.405902, -0.243049], [1.453119, 1.452881, 7.901651], [1.427849, 1.419144, 15.796959], [4.359119, 1.453119, 7.901319], [4.336293, 1.484259, 15.812289], [1.401719, 4.392227, -0.244632], [1.452881, 4.358881, 7.901651], [1.429495, 4.389691, 15.788321], [4.358881, 4.359119, 7.901319], [4.33663, 4.325641, 15.805168], [0.066661, 0.022367, 1.961263], [-0.00012, 7.9e-05, 9.876856], [-0.023006, -0.01929, 17.769858], [2.843194, 2.947025, 2.017026], [2.90612, 2.906079, 9.876856], [2.823981, 2.915469, 17.761105], [1.477259, 1.462572, 3.975329], [1.453119, 1.452881, 11.852062], [1.467162, 1.395483, 19.792809], [4.327964, 1.467697, 3.935257], [4.359119, 1.453119, 11.852393], [4.341743, 1.473179, 19.673552], [1.417427, 4.380869, 3.977674], [1.452881, 4.358881, 11.852062], [1.461731, 4.412092, 19.828854], [4.399264, 4.38525, 3.937062], [4.358881, 4.359119, 11.852393], [4.31712, 4.355962, 19.73365], [-0.008966, 0.02285, 5.928397], [0.00012, -7.9e-05, 13.827599], [2.91321, 2.933422, 5.934838], [2.90588, 2.905921, 13.827599], [2.978937, 2.807347, 21.662976], [-0.026217, -0.021599, -0.003089], [-0.0, 0.0, 7.901485], [0.168869, -0.002436, 15.795459], [2.906, 2.906, 7.901485], [3.071714, 2.906016, 15.801933], [0.007209, -0.16911, 3.962955], [0.0, 0.0, 11.852228], [0.157628, 0.006807, 19.741266], [2.898116, 2.726341, 3.944142], [2.906, 2.906, 11.852228], [3.080234, 2.907279, 19.742985], [2.905236, -0.06847, 1.985393], [2.906164, 0.000229, 9.876856], [2.997021, -0.00146, 17.741069], [-0.008268, 2.848585, 1.987135], [-0.000164, 2.906229, 9.876856], [0.098403, 2.90787, 17.762608], [2.909887, -0.050082, 5.944835], [2.905836, -0.000229, 13.827599], [-0.004459, 2.859158, 5.944581], [0.000164, 2.905771, 13.827599], [0.064372, 2.930897, 21.759529], [1.326042, 1.601159, 23.740271], [1.262518, 1.638258, 31.467704], [1.253199, 1.637769, 39.477138], [4.209055, 1.293285, 23.932848], [4.164118, 1.2549, 31.997275], [4.149955, 1.23198, 40.007209], [4.400966, 1.428565, -0.027244], [1.697474, 4.588126, 23.516984], [1.644484, 4.540316, 31.493887], [1.652589, 4.5409, 39.523381], [4.510166, 4.22845, 23.922808], [4.546085, 4.156958, 32.023459], [4.557626, 4.136819, 40.04019], [4.39255, 4.401285, -0.031725], [0.322175, -0.140326, 25.754857], [0.381451, 0.069642, 33.755909], [0.369107, 0.10495, 41.770992], [2.619029, 3.010369, 25.829961], [2.561602, 2.931126, 33.818841], [2.577229, 2.9278, 41.826887], [1.433314, 1.520814, 27.93815], [1.425858, 1.536535, 36.004639], [1.452592, 1.522134, 43.987385], [4.300643, 1.436858, 27.485809], [4.262668, 1.414128, 35.520618], [4.266435, 1.424465, 43.577849], [1.549285, 4.360281, 28.0169], [1.544575, 4.374373, 35.983743], [1.521232, 4.357086, 43.955948], [4.356838, 4.270044, 27.559098], [4.381385, 4.251967, 35.499722], [4.387425, 4.27345, 43.551524], [5.605909, 5.844267, 21.641184], [5.429569, 5.724637, 29.739844], [5.425792, 5.718859, 37.748451], [5.569618, 5.822961, 45.782947], [3.247942, 2.822373, 29.68414], [3.245642, 2.857376, 37.685519], [3.148235, 2.92209, 45.680031], [0.043468, -0.000463, 23.743786], [-0.001699, -0.008392, 31.745581], [-0.003981, -0.019183, 39.757752], [2.902654, 2.924416, 23.790611], [2.904301, 2.897608, 31.745581], [2.904189, 2.881128, 39.754316], [2.904865, 2.87553, -0.03532], [-0.006389, 0.057656, 27.745608], [-0.002378, -0.011749, 35.75218], [0.000227, -0.086847, 43.756905], [2.921069, 2.997742, 27.761531], [2.903622, 2.894251, 35.75218], [2.863602, 2.795246, 43.758333], [2.902814, 5.792659, 25.76387], [2.917907, 5.698935, 33.801671], [2.914325, 5.646404, 41.819978], [5.812185, 2.912538, 25.780709], [5.793111, 2.801106, 33.805223], [5.785011, 2.766781, 41.826104], [3.011957, 0.060306, 21.76848], [2.891414, 0.136803, 29.685313], [2.889336, 0.089567, 37.702689], [2.90547, -0.083924, 45.740396], [0.017746, 3.01465, 29.685738], [0.014133, 2.987396, 37.699138], [-0.037374, 2.843706, 45.74472]]}}, "run_times": ["r²SCAN relaxation of a strained layer in the DFT code, 4 runs (20 atoms): 38 to 209 s each on 16 vCPUs (AMD EPYC, Intel Xeon).", "r²SCAN bands and permittivity of a strained layer in the DFT code, 2 runs (20 atoms): 97 to 369 s each on 16 vCPUs (AMD EPYC, Intel Xeon).", "r²SCAN, HSE06, dielectric-dependent hybrid and spin–orbit levels of a strained layer in the DFT code, 2 runs (20 atoms): 198 to 649 s each on 16 vCPUs (Intel Xeon).", "r²SCAN relaxation of the superlattice (120 atoms): 318 s on 16 vCPUs (AMD EPYC)."]}